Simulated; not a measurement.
{"fragment": "Zn(hfac)", "formula": "ZnC5HO2F6", "abbreviations": {"hfac": "hexafluoroacetylacetonate, C5HO2F6"}, "face": "Cu(111)", "about": "Part of a network of reactions for the thermal atomic layer deposition of Cu on itself. The slab was cut from the crystal at rev-vdW-DF2's lattice (a = 3.608 Å), and is 6.2 Å thick, with its lowest 50% of atoms held. In rev-vdW-DF2's tests of this slab with Cl, CO and an adatom, a finer k-mesh than the energies' moved an energy of adsorption by up to 0.02 eV (1.4%), a wider cell (where the site was the same) by 0.03 eV (2.2%), and more held layers by 0.04 eV (3.0%), where the percentages are of those energies' mean size.", "method": "Plane-wave PAW DFT. rev-vdW-DF2 made the structures and vibrations, from starts that learned potentials proposed, and r²SCAN+rVV10, optB88-vdW and RPBE are single points on those structures. optB88-vdW is close kin to rev-vdW-DF2, so their agreement shows little, and RPBE has no dispersion, so it binds large fragments too weakly. A star marks what is adsorbed. Each fragment is alone in its cell on a clean face, where a film that grows is crowded and rough. Energies are electronic, with no zero-point energy unless they say so. The slab is Cu100, with its lowest 50 atoms held, in a cell of 1.41 nm² by 25 Å, with a dipole correction. Its k-mesh is 2×2 shifted for structures and 3×3 shifted for energies, which are extrapolated from a Gaussian smearing of 0.2 eV. Each energy had a search for lower electronic states. rev-vdW-DF2's also tested for a magnet, and the other methods have spin only where it found one. Free molecules and solids were relaxed in rev-vdW-DF2 too, in cells and meshes of their own, and each method has one cutoff for them and the slab. Atoms count as bonded within 1.22 times the sum of their covalent radii plus 0.1 Å, and hollows of different stacking aren't told apart. Wavenumbers are with the slab held still, so by the reduced mass the stretch of a bond to one of its atoms is too low, by up to about half where that atom is much the lighter.", "search": "The learned potential PET-MAD relaxed 112 starts, which were made by docking it at random sites. It then tried 96 changes to the lowest. Another learned potential relaxed 144 more starts. DFT relaxed 4 of the proposed structures.", "known_errors": ["Against 9 binding energies of H, O and small molecules on Ru, Rh and Ir, derived from measurements, the mean absolute error was 0.33 eV (29% of the mean size) in rev-vdW-DF2, 0.49 (43%) in r²SCAN+rVV10, 0.33 (29%) in optB88-vdW and 0.29 (25%) in RPBE. In rev-vdW-DF2, all of them were too strong. RPBE's error is mostly that of NH₃ and two alkanes, which it binds too weakly or not at all. In rev-vdW-DF2, 7 differences between them of over 0.2 eV (0.61 on average) were 25% off, and 100% had the right sign. So rev-vdW-DF2 missed our pass mark (0.2 eV and 25%, with differences under 50% off and 85% right in sign). Trends between faces are barely tested. No measured case had a halogen, a precursor or a large ligand, or was on Mo or a compound.", "In all 26 whole reactions that were checked against tabulated enthalpies (of metal halides, carbonyls and RuO₄), all four methods put the way from the gaseous precursor to the film too far uphill, by a mean 1.6 to 1.9 eV a molecule (47% to 57% of the mean size). Their spread doesn't show this error, and how it's shared among the steps is unknown.", "A random 75 early fragments were searched again, about three times as hard and from another seed. In rev-vdW-DF2 that found a state over 0.1 eV lower (3% of a mean formation energy) in 6 of them, by at most 0.8 eV. The larger ones among them had had about 50 to 65 starts on PET-MAD, where later ones have 112."], "first_starts_that_became_something_else_on_PET-MAD": {"Zn(CF2C(O)CHC(CF3)O)* + F*": 3}, "formation_energy_eV": {"reaction": "Zn(solid) + 2 H2O(g) + 5 CH4(g) + 6 HF(g) → Zn(hfac)* + 14.5 H2(g)", "rev-vdW-DF2": 8.57, "r²SCAN+rVV10": 9.13, "optB88-vdW": 8.18, "RPBE": 10.54, "range": "2.36 eV, 26% of their mean size (0.95 eV without RPBE)", "signs": "agree"}, "in_rev-vdW-DF2": {"bonded": "Zn to 3 Cu", "bonds_to_the_slab_Å": {"Zn1–Cu(s)": [2.48, 2.49, 2.5]}, "own_bonds_Å": {"Zn1–O2": 2.0, "O2–C3": 1.27, "C3–C4": 1.4, "C4–C6": 1.4, "Zn1–O7": 1.99, "C6–O7": 1.27, "C6–C8": 1.55, "C8–F9": 1.35, "C8–F10": 1.35, "C8–F11": 1.35, "C3–C12": 1.54, "C12–F13": 1.35, "C12–F14": 1.35, "C12–F15": 1.35}, "bader_charge_e": 0.03, "bader_charges_e": {"Zn1": 0.74, "O2": -1.12, "C3": 0.83, "C4": -0.03, "C6": 0.83, "O7": -1.12, "C8": 1.76, "F9": -0.63, "F10": -0.62, "F11": -0.62, "C12": 1.76, "F13": -0.62, "F14": -0.63, "F15": -0.62}, "work_function_eV": {"clean": 5.04, "with_it": 5.16}, "d_band_centre_of_the_bonded_atoms_when_clean_eV": -2.45, "largest_move_of_a_slab_atom_Å": 0.04, "wavenumbers_cm-1": "10 13 14 22 24 40 43 68 83 91 118 132 155 232 244 248 254 302 338 367 461 489 489 504 564 566 648 714 716 756 789 818 929 1072 1093 1098 1122 1128 1149 1208 1290 1441 1530 1598 3162", "structure_Å": "Zn1 0.00 0.00 2.00; O2 1.18 1.01 3.26; C3 1.35 0.69 4.48; C4 0.71 -0.32 5.21; H5 0.98 -0.46 6.25; C6 -0.28 -1.14 4.65; O7 -0.72 -1.14 3.46; C8 -0.95 -2.21 5.54; F9 -0.45 -2.23 6.80; F10 -0.77 -3.44 5.00; F11 -2.27 -1.98 5.62; C12 2.43 1.55 5.18; F13 3.60 1.44 4.52; F14 2.63 1.19 6.46; F15 2.06 2.85 5.16; Cu(s) -1.27 -0.72 -0.01; Cu(s) 1.29 -0.74 -0.02; Cu(s) 0.00 1.48 -0.01"}, "run_times": ["a search for a fragment's poses with the learned potential PET-MAD (115 atoms): 1,069 s on 16 vCPUs (Intel Xeon).", "relaxations with a learned potential, and not DFT (115 atoms): 49 s on one shared H100.", "rev-vdW-DF2 relaxation of a slab, 5 runs (100 to 115 atoms): 52 to 2,397 s each on 16 vCPUs (AMD EPYC, Intel Xeon).", "rev-vdW-DF2 single point on a slab, with a search for lower electronic states, 3 runs (100 to 115 atoms): 39 to 873 s each on 16 vCPUs (AMD EPYC, Intel Xeon).", "r²SCAN+rVV10 single point on a slab, with a search for lower electronic states, 2 runs (100 to 115 atoms): 264 to 353 s each on 16 vCPUs (AMD EPYC).", "optB88-vdW single point on a slab, with a search for lower electronic states, 2 runs (100 to 115 atoms): 116 to 194 s each on 16 vCPUs (AMD EPYC, Intel Xeon).", "RPBE single point on a slab, with a search for lower electronic states, 2 runs (100 to 115 atoms): 104 to 118 s each on 16 vCPUs (AMD EPYC, Intel Xeon).", "rev-vdW-DF2 force constants of an adsorbate by finite differences in the DFT code, 3 runs (115 atoms): 1,081 to 3,809 s each on 16 vCPUs (AMD EPYC, Intel Xeon)."]}